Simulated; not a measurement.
{"formula": "Ba3RhPt6B2", "space_group": "R-3m", "property": "optical response and colour of a metal", "method": {"name": "r²SCAN", "program": "dft", "known_error": "In our tests on 21 metals, its reflectance near 633 nm missed the measured one by 4 percentage points in the median, but by 19 to 28 in copper, TiN and AuAl₂, and in an earlier test by 38 in VN."}, "notes": ["The spectrum is that of independent particles, without local fields or spin–orbit coupling. The free electrons' damping isn't calculated, but taken as 0.1 eV. The transitions between bands are smeared by 0.1 eV, and their lifetimes, which would smooth peaks and dips, are left out.", "A reflectance is a flat surface's at normal incidence, and the colour is that of its mirror reflection in daylight. They and ε are means over polarisations. The film is free-standing and has that mean ε, and the sunlight is AM1.5G. The sphere is far smaller than the wavelength, and a value for a range is a mean over photon energy.", "The lowest plasmon is taken as the first energy at which ε₁ rises through zero with an ε₂ under 2, or under 5 if that zero is sharp. The strongest peak of energy loss can lie far higher. Over 8 eV ε₁ often grazes zero, so the plasmon can be many eV wide, and another zero could have counted. Its energy hasn't been tested against measurement."], "structure": {"cell": {"a": 5.686, "c": 23.678}, "sites": [["Ba", "3a", 0, 0, 0], ["Ba", "6c", 0, 0, 0.1444], ["Rh", "3b", 0, 0, 0.5], ["Pt", "18h", 0.1634, 0.8366, 0.3964], ["B", "6c", 0, 0, 0.3301]], "relaxed_in": "r²SCAN", "starting_structure": "a calculated one from the Open Quantum Materials Database"}, "values": {"unscreened_plasma_energy_of_free_electrons_eV": 2.89, "least_unscreened_plasma_energy_over_polarisations_eV": 2.53, "polarisation_of_plasmon_and_onset": "along c", "lowest_plasmon_eV": 16.63, "interband_onset_eV": null, "reflectance_percent": {"450 nm": 46, "550 nm": 47, "633 nm": 53, "650 nm": 54}, "permittivity_at_633_nm": {"ε1": -0.1, "ε2": 16}, "interband_ε2": {"0.5 eV": 38, "0.75 eV": 40, "1 eV": 55, "1.25 eV": 31, "1.5 eV": 22, "2 eV": 16, "3 eV": 11, "5 eV": 7.0}, "plasmonic_quality_−ε1/ε2_at_633_nm": 0.01, "colour_CIELAB": {"L*": 75, "a*": 3, "b*": 2, "C*": 4}, "sunlight_absorbed_by_an_opaque_piece_percent": 44, "daylight_through_a_10_nm_film_percent": 29, "width_of_hyperbolic_range_eV": 0.0, "absorption_of_a_small_sphere_in_water_um2_per_um3": {"400 to 700 nm": 18, "700 to 1350 nm": 5.0}, "mean_interband_ε2_from_800_to_2500_nm": 38}, "ground_state": {"method": "r²SCAN", "program": "dft", "energy_above_hull_meV_per_atom": 76, "magnetic_order": "none"}, "notes_on_the_results": {"notes": ["The free electrons' plasma energy is 2.89 eV (2.5 across c and 3.5 along c). The plasmon is given for light polarised along c, where the crystal conducts best. That polarisation's ε₁ first rises through zero at 0.65 eV, but with an ε₂ of 50 that is too damped to count as a plasmon. The lowest zero that is sharp, or has little loss, is the plasmon at 16.63 eV.", "Up to 8 eV, the mean ε₂ of the transitions between bands has a local peak of 56 at 1.0 eV. For light polarised along c, the ε₂ of the transitions between bands is already over 1 at 0.3 eV, the lowest energy that is looked at, so no onset is given. A clear window, in which it stays under 1 just above the plasmon, is looked for only where the plasmon lies under 5 eV.", "At 633 nm, by axis, ε is 2.4 + 19i across c and −5.2 + 11i along c. Depending on the polarisation, it reflects 51% across c and 56% along c, a contrast of 5 points.", "The absorption of a small sphere of it in water has no strong, clear peak between 0.5 and 5 eV, but rises to 61 μm² per μm³ by 5 eV. The sphere's plasmon needs ε₁ near −3.5 and a small ε₂.", "From 3.50 eV to 4.66 eV, ε₁ is negative for one polarisation and positive for another, and that is the widest of several such stretches. But to count as hyperbolic it has to be larger in size than ε₂ in both, and no such range is 0.05 eV wide. Within that stretch it comes nearest at 4.16 eV, where ε is 1.5 + 8.9i across c and −1.9 + 8.6i along c."]}, "run_times": {"this_property": ["r²SCAN single point with independent-particle optics (12 atoms, 320 k-points, 196 bands, k·p interpolation between the k-points): 3.7 min on 4 vCPUs (Intel Xeon)."]}}